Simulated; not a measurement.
{"formula": "Ca2FeVO6", "space_group": "P2_1/c", "property": "band gap and magnetic moments under pressure", "method": {"name": "r²SCAN+U (U = 2.5 eV on Fe and 1 eV on V), from cells of slightly less and more volume with the shape and atoms relaxed, at 0 K", "program": "dft", "known_error": "In our tests of r²SCAN on nine mostly stiff crystals without moments, the gap's dE/d ln V was on average 1.0 eV from the measured one and its dE/dP 7 meV per GPa, though a soft crystal's error per GPa can be many times that, and those tests say nothing of a magnet's slopes."}, "notes": ["The remaining notes are on the crystal's structure and ground state.", "In our tests on oxides, the gap in r²SCAN with a U missed measured ones by 0.5 eV on average, and was about as often too wide as too narrow.", "r²SCAN+U can choose the wrong magnetic order, or give one to a crystal that really has none."], "caution": "Some of these results are doubtful; see the notes after them.", "structure": {"cell": {"a": 5.318, "b": 5.414, "c": 9.246, "beta": 125.19}, "sites": [["Ca", "4e", 0.2402, 0.0449, 0.7495], ["Fe", "2a", 0, 0, 0], ["V", "2d", 0.5, 0, 0.5], ["O", "4e", 0.1788, 0.201, 0.4611], ["O", "4e", 0.2599, 0.7178, 0.4592], ["O", "4e", 0.3346, 0.0181, 0.2586]], "relaxed_in": "r²SCAN+U (U = 2.5 eV on Fe and 1 eV on V)", "starting_structure": "a guess, made by putting other elements into a known structure and scaling its cell"}, "values": {"gap_slope_with_pressure_meV_per_GPa": -4.6, "gap_slope_with_log_volume_eV": 0.85, "least_direct_gap_slope_with_log_volume_eV": 0.79, "log_moment_slope_with_log_volume": 0.09, "hydrostatic_bulk_modulus_GPa": 183}, "ground_state": {"method": "r²SCAN+U", "program": "dft", "energy_above_hull_meV_per_atom": 55, "band_gap_eV": 1.67, "magnetic_order": "antiferromagnetic"}, "notes_on_the_results": {"notes": ["With 2% less and more volume (steps of 0.02 in ln V), and the shape and atoms relaxed, in the same magnetic order, the pressure changes by +3.81 and −3.50 GPa, which is a bulk modulus of 183 GPa. Each 1% of volume changes a by 0.33%, b by 0.34% and c by 0.34%, and the angles too.", "The r²SCAN+U gap changes by −21 meV when squeezed and by +13 meV when stretched, so dE/d ln V is 0.85 eV and dE/dP is −4.6 meV per GPa. The two sides differ, so that slope is rough.", "The least direct gap changes by −20 meV when squeezed and by +12 meV when stretched, so its dE/d ln V is 0.79 eV and its dE/dP is −4.3 meV per GPa. The two sides differ, so that slope is rough.", "The integral of the spin density's size, which is 0.49 μB per atom, changes by −0.18% when squeezed and by +0.17% when stretched, so d ln m/d ln V is 0.09.", "A slope of under 1 eV in the volume is within the method's error, so even its sign is unsure."]}, "run_times": {"this_property": ["r²SCAN+U relaxation in a fixed cell, 7 runs (40 atoms, 96 k-points, spin-polarised): from 65 s (3 steps) to 3.1 min (4 steps) on 16 vCPUs, summing to 13 min.", "r²SCAN+U single point with band energies, 3 runs (40 atoms, 96 k-points, bands at 35 k-points, spin-polarised): 91 to 97 s each on 16 vCPUs (Intel Xeon), summing to 4.7 min.", "Together these used 4.9 vCPU-hours."]}}